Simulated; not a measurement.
{"formula": "La4RuAg3", "space_group": "P4/mmm", "property": "altermagnetism and spin splitting", "method": {"name": "r²SCAN", "program": "dft", "known_error": "Its classing of a given order agreed with a second analysis for all 137 antiferromagnets in our tests, so it is as sure as the calculated order and structure."}, "caution": "The crystal's structure or ground state is in some doubt; see the notes after the results.", "values": {"is_altermagnet": false, "largest_spin_moment_within_a_sphere_μB": 0.43}, "structure": {"cell": {"a": 3.653, "c": 15.759}, "sites": [["La", "2g", 0, 0, 0.1077], ["La", "2g", 0, 0, 0.3703], ["Ru", "1c", 0.5, 0.5, 0], ["Ag", "1d", 0.5, 0.5, 0.5], ["Ag", "2h", 0.5, 0.5, 0.2437]], "relaxed_in": "r²SCAN", "starting_structure": "a calculated one from the Alexandria database"}, "ground_state": {"method": "r²SCAN", "program": "dft", "energy_above_hull_meV_per_atom": 68, "magnetic_order": "antiferromagnetic", "kind_of_order_is_decided_in_this_method": false}, "notes_on_the_results": {"notes": ["In the calculated order, spins are parallel out to 15.50 Å, and opposed in all of the Ru–Ru pairs at 15.76 Å and in all at 16.18 Å. The real crystal's pattern can be another.", "It isn't an altermagnet, since a translation takes one spin's atoms to the other's, which makes the two spins' bands the same at every k-point. None of the orders that were searched is one.", "The remaining notes are on the crystal's structure and ground state.", "The magnetic order is undecided, since the lowest states are too close to rank with confidence. DFT often gives a metal weak moments that the real one lacks, so this one's may not be real.", "The ground state leaves out spin–orbit coupling, which is strong on Ru, and can change or remove the moments, and with them the order and any gap."]}}